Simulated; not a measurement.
{"formula": "SnVO(PO4)", "space_group": "P-1", "property": "altermagnetism and spin splitting", "method": {"name": "r²SCAN+U (U = 1 eV on V)", "program": "dft", "known_error": "Its classing of a given order agreed with a second analysis for all 137 antiferromagnets in our tests, so it is as sure as the calculated order and structure."}, "notes": ["These values belong to the calculated collinear order, which may well not be the real one, and another order would have others.", "The values leave out spin–orbit coupling.", "The remaining notes are on the crystal's structure and ground state.", "In our tests on oxides, the gap in r²SCAN with a U missed measured ones by 0.5 eV on average, and was about as often too wide as too narrow.", "r²SCAN+U can choose the wrong magnetic order, or give one to a crystal that really has none."], "caution": "The crystal's structure or ground state is in some doubt; see the notes after the results.", "values": {"is_altermagnet": false, "largest_spin_moment_within_a_sphere_μB": 1.53}, "structure": {"cell": {"a": 5.269, "b": 6.575, "c": 6.868, "alpha": 112.88, "beta": 107.64, "gamma": 95.55}, "sites": [["Sn", "2i", 0.099, 0.2779, 0.0305], ["V", "2i", 0.3414, 0.8649, 0.741], ["P", "2i", 0.3249, 0.3074, 0.6037], ["O", "2i", 0.0695, 0.2632, 0.3957], ["O", "2i", 0.2635, 0.1661, 0.7259], ["O", "2i", 0.2774, 1.0031, 0.0377], ["O", "2i", 0.4079, 0.5639, 0.771], ["O", "2i", 0.4353, 0.7575, 0.4695]], "relaxed_in": "r²SCAN+U (U = 1 eV on V)", "starting_structure": "a calculated one from the Materials Project"}, "ground_state": {"method": "r²SCAN+U", "program": "dft", "energy_above_hull_meV_per_atom": 0, "magnetic_order": "antiferromagnetic", "kind_of_order_is_decided_in_this_method": false}, "notes_on_the_results": {"notes": ["In the calculated order, spins are opposed in all of the V–V pairs at 3.08 Å. The real crystal's pattern can be another.", "It isn't an altermagnet, since an inversion takes one spin's atoms to the other's, which makes the two spins' bands the same at every k-point. None of the orders that were searched is one.", "The remaining notes are on the crystal's structure and ground state.", "The magnetic order is undecided, since the lowest states are too close to rank with confidence.", "The gap depends on the order: in r²SCAN+U and on the same k-points, another state, with a net moment of 2.0 μB per formula unit, has a gap that is 0.32 eV narrower."]}}